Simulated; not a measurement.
{"formula": "CdGeP2", "space_group": "I-42d", "property": "relaxed structure and ground state", "method": {"name": "r²SCAN", "program": "VASP 6.6.1", "in_general": "The crystal is relaxed with density functional theory in VASP, a plane-wave PAW code, using r²SCAN, a meta-GGA functional, with spin. DFT starts from a learned potential's guess (PET-MAD or PET-OMat) where that lies near the starting structure, and from the starting structure too where the guess goes far. A few collinear magnetic orders are tried wherever a moment survives, and the relaxation keeps the starting symmetry unless such an order lowers it. All this is at 0 K, for perfectly ordered crystals, without zero-point energy, spin–orbit coupling, a Hubbard U or long-range dispersion forces. VASP gives the energies, forces and stresses, and our own optimiser moves the atoms and the cell, with the stress corrected for the finite cutoff."}, "structure": {"cell": {"a": 5.757, "c": 10.835}, "sites": [["Cd", "4a", 0, 0, 0], ["Ge", "4b", 0, 0, 0.5], ["P", "8d", 0.283, 0.25, 0.125]], "relaxed_in": "r²SCAN", "starting_structure": "a measured one from the Crystallography Open Database", "before_relaxation": {"space_group": "I-42d", "cell": {"a": 5.738, "c": 10.765}, "sites": [["Cd", "4a", 0, 0, 0], ["Ge", "4b", 0, 0, 0.5], ["P", "8d", 0.2839, 0.25, 0.125]]}}, "values": {"volume_Å3_per_atom": 22.44, "density_g_per_cm3": 4.57, "formation_energy_eV_per_atom": -0.169, "cohesive_energy_eV_per_atom": 3.1, "band_gap_eV": 1.23, "least_direct_gap_eV": 1.23, "magnetic_order": "none"}, "measured": ["Measured at an unlisted temperature: a = 5.738 Å and c = 10.765 Å (Zeitschrift für Kristallographie 155, 319, 1981; COD 8103559). The relaxed volume is 1.3% larger. In the measured cell, the relaxed fractional coordinates put every atom within 0.01 Å of its measured place."], "notes_on_the_results": {"notes": ["Relaxed CdGeP₂: space group I-42d, 8 atoms in the primitive cell, 22.44 Å³ per atom, 4.57 g/cm³", "Neighbours: Cd has 4 P at 2.56 Å [CdP₄ tetrahedron, angles 106 to 116°]. Ge has 4 P at 2.34 Å [GeP₄ tetrahedron]. P has 2 Ge at 2.34 Å and 2 Cd at 2.56 Å. The shortest Cd–Cd distance is 3.95 Å, Cd–Ge 3.95 Å and Ge–Ge 3.95 Å.", "Formation energy: −0.169 eV per atom, from hcp Cd (space group P6_3/mmc), Ge (space group Fd-3m) and black P (space group Cmce; measured enthalpies start from red P or else from white P, which lies higher).", "Magnetism: no moments survive from a start with parallel spins.", "Band gap (r²SCAN): 1.23 eV, direct, at Γ."]}, "run_times": {"this_calculation": ["VASP, r²SCAN single point, 2 runs (8 atoms): 64 s (147 k-points) and 85 s (32 k-points, spin-polarised, light settings) on 4 vCPUs (AMD EPYC).", "The learned potential PET-OMat, finite-difference Hessian to precondition DFT's relaxation (8 atoms): 9 s on 4 vCPUs (AMD EPYC).", "VASP, r²SCAN relaxation (8 atoms, 32 k-points, 3 steps): 2.2 min on 4 vCPUs (AMD EPYC).", "VASP, r²SCAN single point with band energies (8 atoms, 75 k-points, bands at 41 k-points): 3.0 min on 4 vCPUs (AMD EPYC).", "Together these used 32 vCPU-minutes."]}}